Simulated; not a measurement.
{"material": "amorphous SiO₂/largely crystalline HfO₂ with an oxide layer of 50% In and 50% Zr", "family": "dipole layers between amorphous silica and largely crystalline hafnia", "design": {"dopant": "Zr", "codopant": "In", "share": 50}, "added_cations_1e14_per_cm2": {"In": 3.63, "Zr": 3.63}, "method": "Learned potentials made this structure. NEP89 quenched the two films, and PET-MAD relaxed them, and then, with every mass set to 25 u, melted the middle of the stack at 5000 K, held it at 3200 K for 4.5 ps, cooled it to 1400 K in 9 ps and then to 100 K, and relaxed it. r²SCAN at 500 eV (PAW, Γ point, dipole correction) then relaxed it for up to 12 steps, towards 0.12 eV/Å. Atoms tagged 0 stayed where the potentials put them, and those tagged 2 moved as one body. The undoped stacks' and crystalline oxides' values were calculated beforehand in the DFT code, with the same PAW files. A threshold shift is the vacuum step of a blank, which is the same stack with a layer of HfO₂, less this stack's.", "check_against_measurements": "This method missed its check: for six elements, differences between mean shifts were 0.32 V off, where 0.25 was allowed and predicting no change gives 0.44. That supports a large change's direction, and not its size. The other quantities are unchecked. No measured shift was compared for In. No measured shift was compared for Zr.", "limits": "There is no silicon channel, gate metal or fixed charge, and the layer was put at the interface by hand. The potentials have no explicit long-range electrostatics. PET-MAD's energies favour large dipoles more than r²SCAN's do, so it probably exaggerates differences between layers. The slab's free faces can set its gap. The melt's height is fixed by an assumed volume for each oxide, which the added thickness mostly repeats.", "note": "This is one small glass. Its step scatters from glass to glass by 0.6 to 1.2 V, depending on the layer, so only the mean of many is a prediction. A state's shares are as the DFT code divides it among the atoms, and another division would give other shares.", "zero_of_the_shifts": "The blank only adds HfO₂ to HfO₂, which should shift nothing, yet its vacuum step lies 0.26 ± 0.05 V from that of the stack with no layer, for an unknown cause. So the zero of these shifts is unsure by about that much, and those from the blank were mostly more negative than the measured ones. This layer's mean shift is negative from the blank and positive from the stack with no layer, so the calculation doesn't show which way it moves a threshold.", "threshold_shift_of_all_cells_V": {"mean": -0.121, "standard_error": 0.066, "cells": 128, "mean_from_the_stack_with_no_layer": 0.144}, "r2SCAN": {"vacuum_step_hafnia_less_silica_eV": -1.239, "slab_gap_eV": 2.491, "highest_filled_state_shares": {"O": 0.95, "Si": 0.0, "Hf": 0.05, "In": 0.0, "Zr": 0.0}, "lowest_empty_state_shares": {"O": 0.54, "Si": 0.03, "Hf": 0.03, "In": 0.37, "Zr": 0.03}, "threshold_shift_V": -0.585, "largest_force_left_eV_per_angstrom": 0.076, "dopants": {"In": {"effective_coordination_number": 4.3, "oxygen_bond_angstrom": 2.099, "share_of_its_oxygens_on_Si": 0.67, "share_of_its_oxygens_on_Hf": 0.4}, "Zr": {"effective_coordination_number": 5.1, "oxygen_bond_angstrom": 2.075, "share_of_its_oxygens_on_Si": 0.42, "share_of_its_oxygens_on_Hf": 0.53}}, "Si_O_Si_bridges": 39, "oxygens_on_one_Si": 18, "O_O_bonds": 0}, "structure_from_the_learned_potentials": {"cell_angstrom": [10.5, 10.5, 29.0], "elements": "O Si O O O O O O Si Si O O O Si O O O Si O O Si O O O Si Si O Si Si Si Si O O O O O O Si Si O Si O Si O O O O O Si Si O O O Si O O O Si O O Si O Si O O Si Si O O O O O Hf O O O Hf O O O O O O O O O Hf O Hf O O O O O O O Hf O O O O O Hf O Hf O O O Hf O Hf Hf Hf O O O Hf O Hf Hf O O O Hf Hf O Hf O Hf O O Hf O O O Hf O Hf Hf Hf O Hf O O In O Zr O O In Zr O O O O O O Zr Zr O O O In In O O", "tags": "1100001100011111010100011011000110001000100101011100010010010101011010002121112222112222121221221112211112122222121211112112212221221111121221111111111111111111111111", "positions_angstrom": [[1.565, 4.256, 12.292], [0.778, 1.152, 9.522], [7.84, 9.416, 5.887], [8.157, 5.403, 7.676], [1.144, 0.239, 6.133], [3.814, 4.537, 5.874], [7.438, 6.634, 15.746], [6.872, 0.785, 9.883], [5.002, 1.686, 6.409], [2.759, 5.348, 6.836], [5.724, 2.92, 5.663], [6.326, 2.004, 13.028], [4.351, 10.349, 9.765], [5.647, 8.371, 12.21], [3.239, 6.058, 11.345], [2.413, 6.316, 13.751], [7.448, 3.324, 9.184], [9.619, 6.724, 10.938], [1.737, 1.59, 8.255], [4.079, 8.844, 12.45], [8.158, 5.497, 6.048], [0.932, 2.723, 5.935], [3.029, 6.828, 6.255], [9.225, 5.361, 9.984], [1.897, 5.839, 12.239], [9.995, 9.21, 8.939], [9.738, 8.213, 10.227], [0.604, 2.969, 12.0], [6.322, 9.556, 6.453], [4.019, 7.942, 6.871], [8.679, 4.283, 8.726], [5.419, 5.545, 10.156], [8.627, 6.883, 12.227], [1.177, 5.092, 6.735], [6.14, 9.698, 8.07], [0.122, 8.522, 5.89], [1.447, 9.778, 13.874], [4.744, 5.787, 8.733], [5.435, 4.437, 6.118], [9.903, 0.354, 8.988], [4.766, 5.608, 11.63], [5.652, 0.36, 5.792], [0.051, 3.935, 6.513], [4.804, 4.195, 12.439], [9.838, 3.474, 7.908], [5.302, 2.66, 10.539], [8.956, 8.503, 7.926], [1.362, 0.054, 10.537], [0.356, 6.101, 16.013], [6.275, 2.193, 9.316], [4.578, 7.365, 8.307], [5.369, 8.294, 6.039], [9.338, 4.465, 5.559], [6.453, 5.385, 15.315], [8.583, 6.984, 5.648], [2.973, 9.179, 6.78], [0.551, 2.499, 10.443], [1.333, 9.26, 6.737], [5.412, 1.902, 7.954], [6.554, 8.976, 13.458], [9.041, 8.372, 6.304], [6.231, 8.844, 10.774], [1.845, 1.586, 6.636], [4.909, 5.74, 15.157], [5.596, 4.886, 7.68], [4.99, 2.588, 12.125], [5.889, 9.988, 9.625], [3.397, 1.702, 6.226], [0.646, 6.56, 11.559], [3.217, 5.222, 8.419], [0.969, 8.95, 8.294], [6.674, 5.241, 5.419], [6.423, 7.796, 23.155], [10.196, 9.46, 17.593], [10.379, 6.057, 23.528], [2.108, 8.927, 16.295], [8.022, 9.774, 17.349], [3.733, 4.399, 17.36], [2.321, 9.553, 23.575], [5.126, 9.545, 23.524], [2.64, 4.298, 21.751], [10.42, 4.309, 21.565], [4.019, 9.486, 19.886], [3.765, 2.394, 19.881], [2.322, 6.048, 23.569], [7.895, 0.799, 21.764], [6.421, 0.796, 23.151], [7.567, 9.55, 23.581], [7.994, 5.895, 17.745], [10.426, 0.8, 21.568], [10.449, 4.633, 15.45], [10.372, 2.561, 23.519], [2.645, 0.798, 21.76], [1.583, 7.689, 18.856], [5.176, 7.79, 21.566], [7.898, 7.803, 21.77], [2.713, 9.413, 18.19], [1.963, 6.049, 16.34], [3.894, 2.871, 14.623], [5.169, 4.295, 21.559], [2.315, 2.552, 23.57], [6.345, 2.155, 18.76], [5.09, 0.778, 19.402], [9.196, 9.578, 19.926], [0.271, 9.487, 15.566], [10.428, 7.814, 21.575], [1.707, 4.582, 19.051], [7.892, 4.304, 21.758], [3.76, 6.047, 22.042], [7.563, 2.55, 23.57], [9.01, 6.053, 22.054], [1.172, 4.302, 23.148], [10.428, 2.782, 16.361], [5.175, 0.792, 21.564], [3.672, 0.817, 17.838], [5.125, 6.041, 23.52], [5.383, 7.766, 19.432], [6.348, 9.666, 18.688], [10.091, 7.884, 19.143], [7.376, 2.482, 17.197], [5.12, 2.548, 23.517], [8.285, 7.892, 18.045], [9.364, 2.522, 20.025], [1.178, 7.803, 23.158], [1.172, 0.802, 23.153], [3.961, 6.278, 19.937], [3.761, 9.549, 22.047], [7.568, 6.046, 23.579], [9.005, 2.553, 22.045], [4.099, 7.786, 17.858], [10.377, 9.561, 23.539], [3.756, 2.549, 22.04], [1.495, 10.491, 19.298], [9.549, 3.297, 12.388], [6.728, 4.395, 16.596], [10.282, 4.196, 19.447], [3.803, 1.535, 12.442], [6.418, 4.297, 23.147], [10.229, 0.748, 19.376], [9.014, 9.553, 22.059], [2.646, 7.801, 21.763], [2.86, 6.136, 18.326], [0.532, 0.989, 15.63], [9.281, 5.994, 19.779], [3.138, 10.382, 11.334], [6.501, 6.231, 18.906], [2.441, 1.382, 14.486], [0.695, 2.431, 18.27], [8.646, 9.36, 15.388], [5.873, 0.277, 14.442], [8.024, 3.14, 13.544], [10.406, 7.353, 15.043], [1.173, 1.907, 13.064], [8.611, 2.533, 15.288], [5.597, 6.758, 12.422], [1.952, 2.956, 16.06], [10.146, 6.301, 17.475], [3.257, 4.598, 15.319], [2.787, 2.782, 18.214], [8.859, 1.138, 17.731], [3.915, 10.369, 14.747], [8.96, 3.912, 17.787], [2.93, 8.411, 14.302], [8.384, 7.685, 14.081], [7.137, 4.799, 13.966], [6.727, 0.731, 16.246]]}, "structure_after_r2SCAN": {"cell_angstrom": [10.5, 10.5, 29.0], "elements": "O Si O O O O O O Si Si O O O Si O O O Si O O Si O O O Si Si O Si Si Si Si O O O O O O Si Si O Si O Si O O O O O Si Si O O O Si O O O Si O O Si O Si O O Si Si O O O O O Hf O O O Hf O O O O O O O O O Hf O Hf O O O O O O O Hf O O O O O Hf O Hf O O O Hf O Hf Hf Hf O O O Hf O Hf Hf O O O Hf Hf O Hf O Hf O O Hf O O O Hf O Hf Hf Hf O Hf O O In O Zr O O In Zr O O O O O O Zr Zr O O O In In O O", "tags": "1100001100011111010100011011000110001000100101011100010010010101011010002121112222112222121221221112211112122222121211112112212221221111121221111111111111111111111111", "positions_angstrom": [[1.555, 4.271, 12.153], [0.753, 1.166, 9.496], [7.84, 9.416, 5.887], [8.157, 5.403, 7.676], [1.144, 0.239, 6.133], [3.814, 4.537, 5.874], [7.281, 6.633, 15.498], [6.822, 0.801, 9.906], [5.002, 1.686, 6.409], [2.759, 5.348, 6.836], [5.724, 2.92, 5.663], [6.19, 2.014, 12.908], [4.309, 10.388, 9.726], [5.555, 8.351, 12.113], [3.186, 6.101, 11.17], [2.368, 6.319, 13.57], [7.448, 3.324, 9.184], [9.559, 6.727, 10.868], [1.737, 1.59, 8.255], [3.986, 8.787, 12.331], [8.158, 5.497, 6.048], [0.932, 2.723, 5.935], [3.029, 6.828, 6.255], [9.221, 5.357, 9.938], [1.856, 5.856, 12.075], [9.995, 9.21, 8.939], [9.699, 8.239, 10.22], [0.538, 3.026, 11.887], [6.322, 9.556, 6.453], [4.019, 7.942, 6.871], [8.679, 4.283, 8.726], [5.436, 5.525, 10.141], [8.518, 6.838, 12.102], [1.177, 5.092, 6.735], [6.14, 9.698, 8.07], [0.122, 8.522, 5.89], [1.397, 9.783, 13.638], [4.744, 5.787, 8.733], [5.435, 4.437, 6.118], [9.903, 0.354, 8.988], [4.682, 5.616, 11.561], [5.652, 0.36, 5.792], [0.051, 3.935, 6.513], [4.594, 4.209, 12.377], [9.838, 3.474, 7.908], [5.248, 2.722, 10.486], [8.956, 8.503, 7.926], [1.278, 0.066, 10.532], [0.196, 6.078, 15.718], [6.253, 2.212, 9.312], [4.578, 7.365, 8.307], [5.369, 8.294, 6.039], [9.338, 4.465, 5.559], [6.302, 5.383, 15.07], [8.583, 6.984, 5.648], [2.973, 9.179, 6.78], [0.515, 2.539, 10.346], [1.333, 9.26, 6.737], [5.412, 1.902, 7.954], [6.44, 8.996, 13.335], [9.041, 8.372, 6.304], [6.162, 8.813, 10.691], [1.845, 1.586, 6.636], [4.764, 5.767, 14.931], [5.596, 4.886, 7.68], [4.849, 2.608, 12.05], [5.841, 10.008, 9.603], [3.397, 1.702, 6.226], [0.582, 6.576, 11.468], [3.217, 5.222, 8.419], [0.969, 8.95, 8.294], [6.674, 5.241, 5.419], [6.245, 7.815, 22.821], [10.075, 9.447, 17.302], [10.201, 6.077, 23.194], [1.938, 8.874, 16.046], [7.894, 9.785, 17.117], [3.6, 4.413, 17.066], [2.143, 9.573, 23.242], [4.948, 9.564, 23.191], [2.462, 4.318, 21.418], [10.242, 4.328, 21.231], [3.851, 9.501, 19.564], [3.609, 2.405, 19.554], [2.144, 6.067, 23.236], [7.718, 0.818, 21.43], [6.244, 0.816, 22.818], [7.39, 9.569, 23.248], [7.845, 5.905, 17.485], [10.249, 0.82, 21.234], [10.242, 4.628, 15.141], [10.194, 2.58, 23.185], [2.468, 0.818, 21.426], [1.436, 7.692, 18.556], [4.999, 7.81, 21.233], [7.72, 7.823, 21.437], [2.558, 9.428, 17.908], [1.798, 5.993, 16.045], [3.843, 2.8, 14.506], [4.991, 4.314, 21.225], [2.138, 2.572, 23.236], [6.225, 2.154, 18.521], [4.925, 0.796, 19.083], [9.014, 9.608, 19.572], [0.138, 9.485, 15.289], [10.25, 7.834, 21.242], [1.562, 4.602, 18.734], [7.714, 4.324, 21.425], [3.582, 6.067, 21.708], [7.385, 2.569, 23.236], [8.832, 6.073, 21.721], [0.994, 4.321, 22.814], [10.273, 2.776, 16.081], [4.997, 0.811, 21.23], [3.518, 0.831, 17.515], [4.947, 6.06, 23.186], [5.226, 7.788, 19.117], [6.189, 9.662, 18.411], [9.953, 7.894, 18.84], [7.236, 2.492, 16.955], [4.943, 2.568, 23.184], [8.146, 7.892, 17.741], [9.207, 2.55, 19.697], [1.0, 7.823, 22.824], [0.995, 0.822, 22.819], [3.801, 6.298, 19.614], [3.584, 9.568, 21.713], [7.39, 6.066, 23.246], [8.828, 2.573, 21.711], [3.949, 7.797, 17.533], [10.2, 9.581, 23.205], [3.578, 2.568, 21.707], [1.349, 10.516, 18.995], [9.49, 3.403, 12.217], [6.573, 4.386, 16.338], [10.14, 4.216, 19.132], [3.672, 1.534, 12.314], [6.24, 4.317, 22.813], [10.087, 0.778, 19.08], [8.836, 9.573, 21.725], [2.468, 7.82, 21.43], [2.718, 6.149, 18.005], [0.442, 0.964, 15.429], [9.109, 6.003, 19.461], [3.055, 10.319, 11.268], [6.346, 6.252, 18.621], [2.338, 1.351, 14.329], [0.555, 2.452, 17.983], [8.527, 9.41, 15.142], [5.734, 0.304, 14.267], [7.924, 3.162, 13.309], [10.273, 7.352, 14.768], [1.043, 1.96, 12.965], [8.461, 2.49, 15.028], [5.518, 6.748, 12.369], [1.795, 2.994, 15.776], [10.0, 6.296, 17.182], [3.138, 4.58, 15.026], [2.633, 2.812, 17.897], [8.744, 1.16, 17.446], [3.809, 10.336, 14.601], [8.823, 3.913, 17.481], [2.855, 8.386, 14.169], [8.24, 7.705, 13.906], [6.98, 4.786, 13.727], [6.583, 0.737, 16.059]]}, "run_times": ["melt and quench of 2 cells with the learned potential PET-MAD, 64 runs (166 atoms): 2,356 to 4,833 s each on 4 vCPUs (AMD EPYC, Intel Xeon).", "r²SCAN relaxation, 128 runs (166 atoms): 92 to 1,070 s each on 16 vCPUs (AMD EPYC, Intel Xeon).", "HSE06 single point, 4 runs (166 atoms): 469 to 972 s each on 16 vCPUs (AMD EPYC, Intel Xeon)."]}